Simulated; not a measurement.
{"formula": "Y3SI7", "space_group": "P3m1", "property": "orbital make-up of the electronic states", "method": {"name": "r²SCAN+rVV10, with Löwdin's projections of the states", "program": "our DFT code", "known_error": "In our tests on 61 crystals, our DFT code and VASP agreed within 0.05 eV on a centre and 1 point on a share nine times in ten, but another choice of orbitals often changes a share by 10 to 60% of itself, and typically moves a centre by 0.1 eV, or by 0.3 for an early metal's d and 0.7 for a metal's p."}, "notes": ["Our DFT code projects the states on free atoms' orbitals, made orthogonal by Löwdin's method, and our own script averages over energy, so counts and shares are approximate.", "A shell's centre is the mean energy of the middle 80% of its filled states, over all its element's atoms, and its marks are the means around their 10% and 90% points. Its count includes its share of the bonds, so a formally empty shell has one too.", "Energies are from the valence-band top, and states are counted down to −17 eV. A shell may have gaps between its marks, so its centre is a mean and needn't be a level. Weight in a distant band can pull a mark far out, and the centre too.", "The shares of the highest filled and the lowest empty state are means over any states that are degenerate with them. Those within 0.3 eV can differ, since a flatter band nearby can outweigh that state.", "The rest of the states lies in shells that aren't named, such as most elements' outer s, or in no orbital, as between the atoms. Most metals' empty p shells aren't projected on, so their neighbours' counts and shares take in part of that weight.", "The d shell of Y is wide enough to take in part of the neighbours' states, so its weight in the filled states can be too high.", "These states are calculated without spin–orbit coupling, which would split I 5p.", "The remaining notes are on the crystal's structure and ground state.", "The gap of a halide in r²SCAN+rVV10 is typically 25 to 35% too narrow, by our tests.", "With spin–orbit coupling a gap in r²SCAN+rVV10 is usually too narrow, so it needn't be nearer the real one than the gap without."], "structure": {"cell": {"a": 8.514, "c": 6.876}, "sites": [["Y", "3d", 0.157, 0.843, 0], ["S", "1a", 0, 0, 0.1836], ["I", "1b", "1/3", "2/3", 0.7376], ["I", "3d", 0.5006, 0.4994, 0.2423], ["I", "3d", 0.8326, 0.1674, 0.7303]], "relaxed_in": "r²SCAN+rVV10", "starting_structure": "a calculated one from the Alexandria database"}, "values": {"filled_shells": {"Y 4d": {"electrons_per_atom": 1.8, "centre_eV": null, "lower_mark_eV": null, "upper_mark_eV": -0.9}, "S 3p": {"electrons_per_atom": 4.7, "centre_eV": -1.6, "lower_mark_eV": -2.6, "upper_mark_eV": -0.7}, "I 5p": {"electrons_per_atom": 5.3, "centre_eV": -1.44, "lower_mark_eV": -2.7, "upper_mark_eV": -0.3}}, "shares_within_0.3_eV_of_the_valence_band_top_percent": {"I 5p": 96, "Y 4d": 2, "S 3p": 2, "the rest": 1}, "shares_within_0.3_eV_of_the_conduction_band_bottom_percent": {"Y 4d": 85, "I 5p": 6, "S 3p": 2, "the rest": 7}, "shares_of_the_highest_filled_state_percent": {"I 5p": 93, "S 3p": 5, "Y 4d": 1, "the rest": 1}, "shares_of_the_lowest_empty_state_percent": {"Y 4d": 87, "I 5p": 5, "S 3p": 1, "the rest": 7}}, "ground_state": {"method": "r²SCAN+rVV10", "program": "our DFT code", "energy_above_hull_meV_per_atom": 28, "magnetic_order": "none"}, "notes_on_the_results": {"notes": ["Part of Y 4d lies far down, among the s bands, which pull its lower mark down to −10.0 eV, and can pull its centre too, which comes out at −2.49 eV, so neither is given as a value."]}, "run_times": {"this_property": ["Our DFT code, r²SCAN+rVV10 single point with density of states (11 atoms, 4×4×4 k-mesh, 8×8×8 k-mesh for the density of states): 57 s on 16 vCPUs (Intel Xeon)."]}}